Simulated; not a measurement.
{"formula": "LaNiSi", "space_group": "P-6m2", "property": "optical response and colour of a metal", "method": {"name": "r²SCAN", "program": "dft", "known_error": "In our tests on 21 metals, its reflectance near 633 nm missed the measured one by 4 percentage points in the median, but by 19 to 28 in copper, TiN and AuAl₂, and in an earlier test by 38 in VN."}, "notes": ["The spectrum is that of independent particles, without local fields or spin–orbit coupling. The free electrons' damping isn't calculated, but taken as 0.1 eV. The transitions between bands are smeared by 0.1 eV, and their lifetimes, which would smooth peaks and dips, are left out.", "A reflectance is a flat surface's at normal incidence, and the colour is that of its mirror reflection in daylight. They and ε are means over polarisations. The film is free-standing and has that mean ε, and the sunlight is AM1.5G. The sphere is far smaller than the wavelength, and a value for a range is a mean over photon energy. The dip is the lowest clear local minimum from 390 to 750 nm, and its place is only rough.", "r²SCAN misplaces the f levels of La, so the transitions from or to them are unreliable.", "The lowest plasmon is taken as the first energy at which ε₁ rises through zero with an ε₂ under 2, or under 5 if that zero is sharp. The strongest peak of energy loss can lie far higher. Over 8 eV ε₁ often grazes zero, so the plasmon can be many eV wide, and another zero could have counted. Its energy hasn't been tested against measurement."], "caution": "The crystal's structure or ground state is in some doubt; see the notes after the results.", "structure": {"cell": {"a": 4.033, "c": 4.385}, "sites": [["La", "1a", 0, 0, 0], ["Ni", "1d", "1/3", "2/3", 0.5], ["Si", "1f", "2/3", "1/3", 0.5]], "relaxed_in": "r²SCAN", "starting_structure": "a calculated one from the Alexandria database"}, "values": {"unscreened_plasma_energy_of_free_electrons_eV": 4.1, "least_unscreened_plasma_energy_over_polarisations_eV": 2.08, "polarisation_of_plasmon_and_onset": "across c", "lowest_plasmon_eV": 13.6, "interband_onset_eV": null, "reflectance_percent": {"450 nm": 40, "550 nm": 48, "633 nm": 52, "650 nm": 58}, "permittivity_at_633_nm": {"ε1": -0.64, "ε2": 10}, "dip_in_reflectance": {"wavelength_nm": 430, "reflectance_percent": 39}, "interband_ε2": {"0.5 eV": 30, "0.75 eV": 79, "1 eV": 33, "1.25 eV": 24, "1.5 eV": 19, "2 eV": 11, "3 eV": 10, "5 eV": 6.9}, "plasmonic_quality_−ε1/ε2_at_633_nm": 0.06, "colour_CIELAB": {"L*": 74, "a*": -2, "b*": 7, "C*": 7}, "sunlight_absorbed_by_an_opaque_piece_percent": 41, "daylight_through_a_10_nm_film_percent": 36, "width_of_hyperbolic_range_eV": 0.12, "absorption_of_a_small_sphere_in_water_um2_per_um3": {"400 to 700 nm": 23, "700 to 1350 nm": 5.0}, "mean_interband_ε2_from_800_to_2500_nm": 40}, "ground_state": {"method": "r²SCAN", "program": "dft", "energy_above_hull_meV_per_atom": 35, "magnetic_order": "none"}, "notes_on_the_results": {"notes": ["The free electrons' plasma energy is 4.10 eV (4.8 across c and 2.1 along c). The plasmon is given for light polarised across c, where the crystal conducts best. That polarisation's ε₁ first rises through zero at 0.54 eV, but with an ε₂ of 45 that is too damped to count as a plasmon. The lowest zero that is sharp, or has little loss, is the plasmon at 13.60 eV.", "Up to 8 eV, the mean ε₂ of the transitions between bands has local peaks of 81 at 0.8 eV, 12 at 2.2 eV and 8.4 at 4.6 eV. For light polarised across c, the ε₂ of the transitions between bands is already over 1 at 0.3 eV, the lowest energy that is looked at, so no onset is given. A clear window, in which it stays under 1 just above the plasmon, is looked for only where the plasmon lies under 5 eV.", "At 633 nm, by axis, ε is −4.2 + 5.7i across c and 6.6 + 19i along c. Depending on the polarisation, it reflects 54% across c and 48% along c, a contrast of 6 points.", "Between 0.5 and 5 eV, a small sphere of it in water absorbs with its most prominent peak at 4.00 eV, where its cross-section for each volume is 55 μm² per μm³ and ε is −0.49 + 5.1i for the polarisation that absorbs most. The sphere's plasmon needs ε₁ near −3.5 and a small ε₂.", "From 0.32 eV to 0.44 eV the crystal is hyperbolic: ε₁ is negative for one polarisation and positive for another, and in both larger in size than ε₂. The loss matters least at 0.36 eV, where ε is −102 + 53i across c and 33 + 19i along c. Its lower end is set by the positive ε₁, and just beyond it ε is 17 + 18i along c. Its upper end is set by the negative ε₁, and just beyond it ε is −38 + 40i across c.", "The remaining notes are on the crystal's structure and ground state.", "The crystal lies 35 meV per atom above another structure of this formula, one from Alexandria in space group P2_13.", "Another structure of this formula, one from the Materials Project in space group I4_1md, lies 9 meV per atom below the crystal."]}, "run_times": {"this_property": ["r²SCAN single point with independent-particle optics (3 atoms, 1,210 k-points, 53 bands, k·p interpolation between the k-points): 74 s on 4 vCPUs (Intel Xeon)."]}}